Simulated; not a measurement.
{"series": "elimination from an adsorbed fragment, as the site changes (reaction: GeH₂* → Ge* + H₂(g); crystal: Ge; face: (001)-2×1; cover of the other sites: H)", "what_changes": "the site", "about": "These values are gathered from the members' own records, and the series may have further members that aren't given here. A pair of members is compared in the methods that have both. The methods disagree on it if two put it in opposite orders, each by more than any stated margin, and it's otherwise too close to tell if one is within that margin. Signs are counted likewise. A percentage is null where the mean size is within the margin. Agreement between methods doesn't show that they're right.", "quantities": [{"quantity": "the barrier from the lowest earlier minimum on the surface to the saddle, in eV", "methods_and_checks": ["Plane-wave PAW DFT on slabs in the DFT code, with no zero-point terms. A learned potential proposed the structures, r²SCAN+rVV10 converged them, and any other method is a single point on those. This sort of step hasn't been checked against measurements. Where 17 of our saddles' energies from the gas were set against experiments, mostly for small molecules on silicon and metals, r²SCAN+rVV10 was off by 0.38 eV on average (70% of their mean size), and too low in 16. On the same structures the error was 0.30 eV (55%) in rev-vdW-DF2, 0.28 eV (51%) in RPBE. RPBE has no dispersion term, so can put a state that dispersion binds, as it does a large adsorbed molecule, far too high. The methods' agreement is therefore also counted without it. A value “on a cluster” is a hybrid's on the slab, corrected to the named method on a cluster that is cut from it, and so isn't independent of that hybrid's."], "members": [{"member": "bridging neighbouring atoms of two dimers in one row (Ge and Ge)", "r²SCAN+rVV10": 1.6, "CCSD(T) on a cluster": 1.78, "HSE06-D3(BJ)": 1.66, "rev-vdW-DF2": 1.43, "RPBE": 1.47, "ωB97M-V": 1.79}, {"member": "bridging the two atoms of one dimer (Ge and Ge)", "note": "Its own record lists a doubt.", "r²SCAN+rVV10": 1.13, "CCSD(T) on a cluster": 1.24, "HSE06-D3(BJ)": 1.13, "rev-vdW-DF2": 0.92, "RPBE": 0.97, "ωB97M-V on a cluster": 1.22}], "agreement": {"margin": 0.03, "all methods but CCSD(T) on a cluster and RPBE and ωB97M-V on a cluster": {"on_each_member's_sign": {"agree": 2, "disagree": 0}, "on_each_pair's_order": {"agree": 1, "disagree": 0}}, "all methods": {"on_each_member's_sign": {"agree": 2, "disagree": 0}, "on_each_pair's_order": {"agree": 1, "disagree": 0}}, "HSE06-D3(BJ) against r²SCAN+rVV10": {"on_each_member's_sign": {"agree": 2, "disagree": 0}, "on_each_pair's_order": {"agree": 1, "disagree": 0}, "mean_difference": 0.03, "mean_absolute_difference_as_percent_of_the_mean_size": 2.2, "mean_absolute_difference_in_changes_between_members_as_percent_of_their_mean_size": 12.8}, "rev-vdW-DF2 against r²SCAN+rVV10": {"on_each_member's_sign": {"agree": 2, "disagree": 0}, "on_each_pair's_order": {"agree": 1, "disagree": 0}, "mean_difference": -0.19, "mean_absolute_difference_as_percent_of_the_mean_size": 13.9, "mean_absolute_difference_in_changes_between_members_as_percent_of_their_mean_size": 8.5}, "CCSD(T) on a cluster against r²SCAN+rVV10": {"on_each_member's_sign": {"agree": 2, "disagree": 0}, "on_each_pair's_order": {"agree": 1, "disagree": 0}, "mean_difference": 0.145, "mean_absolute_difference_as_percent_of_the_mean_size": 10.6, "mean_absolute_difference_in_changes_between_members_as_percent_of_their_mean_size": 14.9}, "RPBE against r²SCAN+rVV10": {"on_each_member's_sign": {"agree": 2, "disagree": 0}, "on_each_pair's_order": {"agree": 1, "disagree": 0}, "mean_difference": -0.145, "mean_absolute_difference_as_percent_of_the_mean_size": 10.6, "mean_absolute_difference_in_changes_between_members_as_percent_of_their_mean_size": 6.4}}}, {"quantity": "the largest rise on the whole way from the reactants to the products, any desorption included, in eV", "methods_and_checks": ["Plane-wave PAW DFT on slabs in the DFT code, with no zero-point terms. A learned potential proposed the structures, r²SCAN+rVV10 converged them, and any other method is a single point on those. This sort of step hasn't been checked against measurements. Where 17 of our saddles' energies from the gas were set against experiments, mostly for small molecules on silicon and metals, r²SCAN+rVV10 was off by 0.38 eV on average (70% of their mean size), and too low in 16. On the same structures the error was 0.30 eV (55%) in rev-vdW-DF2, 0.28 eV (51%) in RPBE. RPBE has no dispersion term, so can put a state that dispersion binds, as it does a large adsorbed molecule, far too high. The methods' agreement is therefore also counted without it. A value “on a cluster” is a hybrid's on the slab, corrected to the named method on a cluster that is cut from it, and so isn't independent of that hybrid's."], "members": [{"member": "bridging neighbouring atoms of two dimers in one row (Ge and Ge)", "r²SCAN+rVV10": 1.6, "CCSD(T) on a cluster": 1.78, "HSE06-D3(BJ)": 1.66, "rev-vdW-DF2": 1.43, "RPBE": 1.47, "ωB97M-V": 1.79}, {"member": "bridging the two atoms of one dimer (Ge and Ge)", "note": "Its own record lists a doubt.", "r²SCAN+rVV10": 1.13, "CCSD(T) on a cluster": 1.24, "HSE06-D3(BJ)": 1.13, "rev-vdW-DF2": 0.92, "RPBE": 0.97, "ωB97M-V on a cluster": 1.22}], "agreement": {"margin": 0.03, "all methods but CCSD(T) on a cluster and RPBE and ωB97M-V on a cluster": {"on_each_member's_sign": {"agree": 2, "disagree": 0}, "on_each_pair's_order": {"agree": 1, "disagree": 0}}, "all methods": {"on_each_member's_sign": {"agree": 2, "disagree": 0}, "on_each_pair's_order": {"agree": 1, "disagree": 0}}, "HSE06-D3(BJ) against r²SCAN+rVV10": {"on_each_member's_sign": {"agree": 2, "disagree": 0}, "on_each_pair's_order": {"agree": 1, "disagree": 0}, "mean_difference": 0.03, "mean_absolute_difference_as_percent_of_the_mean_size": 2.2, "mean_absolute_difference_in_changes_between_members_as_percent_of_their_mean_size": 12.8}, "rev-vdW-DF2 against r²SCAN+rVV10": {"on_each_member's_sign": {"agree": 2, "disagree": 0}, "on_each_pair's_order": {"agree": 1, "disagree": 0}, "mean_difference": -0.19, "mean_absolute_difference_as_percent_of_the_mean_size": 13.9, "mean_absolute_difference_in_changes_between_members_as_percent_of_their_mean_size": 8.5}, "CCSD(T) on a cluster against r²SCAN+rVV10": {"on_each_member's_sign": {"agree": 2, "disagree": 0}, "on_each_pair's_order": {"agree": 1, "disagree": 0}, "mean_difference": 0.145, "mean_absolute_difference_as_percent_of_the_mean_size": 10.6, "mean_absolute_difference_in_changes_between_members_as_percent_of_their_mean_size": 14.9}, "RPBE against r²SCAN+rVV10": {"on_each_member's_sign": {"agree": 2, "disagree": 0}, "on_each_pair's_order": {"agree": 1, "disagree": 0}, "mean_difference": -0.145, "mean_absolute_difference_as_percent_of_the_mean_size": 10.6, "mean_absolute_difference_in_changes_between_members_as_percent_of_their_mean_size": 6.4}}}, {"quantity": "the reaction energy, in eV", "methods_and_checks": ["Plane-wave PAW DFT on slabs in the DFT code, with no zero-point terms. A learned potential proposed the structures, r²SCAN+rVV10 converged them, and any other method is a single point on those. This sort of step hasn't been checked against measurements. Where 17 of our saddles' energies from the gas were set against experiments, mostly for small molecules on silicon and metals, r²SCAN+rVV10 was off by 0.38 eV on average (70% of their mean size), and too low in 16. On the same structures the error was 0.30 eV (55%) in rev-vdW-DF2, 0.28 eV (51%) in RPBE. RPBE has no dispersion term, so can put a state that dispersion binds, as it does a large adsorbed molecule, far too high. The methods' agreement is therefore also counted without it. A value “on a cluster” is a hybrid's on the slab, corrected to the named method on a cluster that is cut from it, and so isn't independent of that hybrid's."], "members": [{"member": "bridging neighbouring atoms of two dimers in one row (Ge and Ge)", "r²SCAN+rVV10": 0.56, "CCSD(T) on a cluster": 0.57, "HSE06-D3(BJ)": 0.58, "rev-vdW-DF2": 0.3, "RPBE": 0.28, "ωB97M-V": 0.68}, {"member": "bridging the two atoms of one dimer (Ge and Ge)", "note": "Its own record lists a doubt.", "r²SCAN+rVV10": 0.73, "CCSD(T) on a cluster": 0.57, "HSE06-D3(BJ)": 0.69, "rev-vdW-DF2": 0.32, "RPBE": 0.28, "ωB97M-V on a cluster": 0.72}], "agreement": {"margin": 0.03, "all methods but CCSD(T) on a cluster and RPBE and ωB97M-V on a cluster": {"on_each_member's_sign": {"agree": 2, "disagree": 0}, "on_each_pair's_order": {"agree": 0, "disagree": 0, "too_close_to_tell": 1}}, "all methods": {"on_each_member's_sign": {"agree": 2, "disagree": 0}, "on_each_pair's_order": {"agree": 0, "disagree": 0, "too_close_to_tell": 1}}, "HSE06-D3(BJ) against r²SCAN+rVV10": {"on_each_member's_sign": {"agree": 2, "disagree": 0}, "on_each_pair's_order": {"agree": 1, "disagree": 0}, "mean_difference": -0.01, "mean_absolute_difference_as_percent_of_the_mean_size": 4.7, "mean_absolute_difference_in_changes_between_members_as_percent_of_their_mean_size": 35.3}, "rev-vdW-DF2 against r²SCAN+rVV10": {"on_each_member's_sign": {"agree": 2, "disagree": 0}, "on_each_pair's_order": {"agree": 0, "disagree": 0, "too_close_to_tell": 1}, "mean_difference": -0.335, "mean_absolute_difference_as_percent_of_the_mean_size": 51.9, "mean_absolute_difference_in_changes_between_members_as_percent_of_their_mean_size": 88.2}, "CCSD(T) on a cluster against r²SCAN+rVV10": {"on_each_member's_sign": {"agree": 2, "disagree": 0}, "on_each_pair's_order": {"agree": 0, "disagree": 0, "too_close_to_tell": 1}, "mean_difference": -0.075, "mean_absolute_difference_as_percent_of_the_mean_size": 13.2, "mean_absolute_difference_in_changes_between_members_as_percent_of_their_mean_size": 100.0}, "RPBE against r²SCAN+rVV10": {"on_each_member's_sign": {"agree": 2, "disagree": 0}, "on_each_pair's_order": {"agree": 0, "disagree": 0, "too_close_to_tell": 1}, "mean_difference": -0.365, "mean_absolute_difference_as_percent_of_the_mean_size": 56.6, "mean_absolute_difference_in_changes_between_members_as_percent_of_their_mean_size": 100.0}}}]}